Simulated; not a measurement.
{"formula": "C9H18N4O5", "space_group": "P2_1", "property": "Bader charges", "method": {"name": "r²SCAN+rVV10, with Bader's analysis of the density", "program": "our DFT code", "known_error": "In our tests on over 100 crystals, our DFT code's and VASP's mean charges of an element differed by 0.01 e in the median, and by about 0.3 e at most, in perchlorates, where our DFT code's match a calculation with all the electrons."}, "notes": ["Sites are numbered by element in the order of the structure's list, and are given only where an element's atoms differ by 0.05 e or more.", "A Bader charge is not an oxidation state: in a salt it's usually smaller, and in an alloy it also counts how the atoms share the space.", "Our own script averages the atoms' charges, and gives any maximum of the density on a bond between two like atoms of a non-metal or metalloid to those atoms.", "The remaining notes are on the crystal's structure and ground state.", "In a crystal of molecules, the gap in r²SCAN+rVV10 was typically 35 to 45% narrower than by G₀W₀ in our tests."], "values": {"mean_charges_e": {"C": 0.65, "H": 0.32, "O": -1.28, "N": -1.29}, "charges_of_unlike_sites_e": {"C1": 0.43, "C2": 0.31, "C3": 0.38, "C4": 0.03, "C5": 1.55, "C6": -0.01, "C7": 1.08, "C8": 0.37, "C9": 1.72, "H1": 0.63, "H2": 0.53, "H3": 0.5, "H4": 0.02, "H5": 0.5, "H6": 0.55, "H7": 0.09, "H8": 0.03, "H9": 0.05, "H10": 0.5, "H11": 0.11, "H12": 0.64, "H13": 0.63, "H14": 0.63, "H15": 0.05, "H16": 0.03, "H17": 0.12, "H18": 0.06, "O1": -1.27, "O2": -1.3, "O3": -1.28, "O4": -1.24, "O5": -1.28, "N1": -1.17, "N2": -1.38, "N3": -1.32, "N4": -1.3}, "mean_basin_volumes_Å3": {"C": 7.7, "H": 4.2, "O": 18.3, "N": 14.2}}, "structure": {"cell": {"a": 4.554, "b": 14.713, "c": 8.844, "beta": 90.44}, "sites": [["C", "2a", 0.0195, -0.0079, 0.2081], ["C", "2a", 0.041, 0, 0.4967], ["C", "2a", 0.0884, 0.0644, 0.1171], ["C", "2a", 0.1705, 0.9622, 0.3492], ["C", "2a", 0.2447, 0.9705, 0.6252], ["C", "2a", 0.2684, 0.7904, 0.8963], ["C", "2a", 0.2879, 0.4912, 0.9783], ["C", "2a", 0.408, 0.8309, 0.7568], ["C", "2a", 0.4628, 0.2601, 0.3533], ["H", "2a", 0.0656, 0.2246, 0.7723], ["H", "2a", 0.028, 0.6279, 0.4031], ["H", "2a", 0.0204, 0.851, 0.6239], ["H", "2a", 0.0859, 0.746, 0.8648], ["H", "2a", 0.1261, 0.623, 0.5844], ["H", "2a", 0.1162, 0.6073, 0.0906], ["H", "2a", 0.1811, 0.475, 0.4851], ["H", "2a", 0.1866, 0.844, 0.9705], ["H", "2a", 0.1663, 0.8881, 0.3567], ["H", "2a", 0.2314, 0.1273, 0.4608], ["H", "2a", 0.2618, 0.114, 0.1264], ["H", "2a", 0.2851, 0.7233, 0.2364], ["H", "2a", 0.3433, 0.3447, 0.7891], ["H", "2a", 0.3574, 0.2868, 0.638], ["H", "2a", 0.4011, 0.9825, 0.3433], ["H", "2a", 0.4273, 0.7497, 0.9597], ["H", "2a", 0.4662, 0.4759, 0.0547], ["H", "2a", 0.4118, 0.3765, 0.213], ["O", "2a", 0.1084, 0.6845, 0.2352], ["O", "2a", 0.2838, 0.2911, 0.4495], ["O", "2a", 0.3858, 0.2824, 0.7483], ["O", "2a", 0.4424, 0.0207, 0.6715], ["O", "2a", 0.4608, 0.6785, 0.6552], ["N", "2a", 0.0301, 0.1004, 0.4922], ["N", "2a", 0.1079, 0.5624, 0.0006], ["N", "2a", 0.1978, 0.8846, 0.6698], ["N", "2a", 0.2183, 0.4468, 0.853]], "relaxed_in": "r²SCAN+rVV10", "starting_structure": "a measured one from the Crystallography Open Database"}, "ground_state": {"method": "r²SCAN+rVV10", "program": "our DFT code", "energy_above_hull_meV_per_atom": 115, "magnetic_order": "none"}, "notes_on_the_results": {"notes": ["The remaining notes are on the crystal's structure and ground state.", "Its volume ends 6% smaller than in the measured structure from which it began. The calculation leaves out thermal and zero-point expansion."]}, "run_times": {"this_property": ["Our DFT code, r²SCAN+rVV10 single point with Bader charges (72 atoms, 72 k-points): 67 s on 16 vCPUs (AMD EPYC)."]}}